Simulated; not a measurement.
{"formula": "Ca5LaAg6", "space_group": "Cmmm", "property": "relaxed structure and formation energy", "method": {"name": "r²SCAN", "program": "dft", "known_error": "On alloys and other crystals with few anions or none in our tests, it missed measured formation enthalpies by 0.05 eV per atom and volumes by 1.5% on average. Its competing phases and elements may have used any of our builds. Put on one zero, their energies agreed within 0.13 meV per atom in nine of ten, but about one magnetic run in fifty ended in another state."}, "notes": ["A learned potential took the relaxation's first steps, and DFT finished it. No distortion of lower symmetry was looked for, except any that an order of spins or orbitals brings, so the crystal may be unstable against one.", "The hull is built from a list of measured and predicted phases of these elements, in the same method. Most of those were relaxed by a learned potential and then loosely by DFT, which in a few left the potential's cell as it was.", "In our tests the cohesive energies of 22 transition metals missed by 0.4 eV per atom on average, and a compound carries its elements' errors in proportion.", "The states at the Fermi level are averaged over about 0.1 eV.", "A label such as Ca1 counts that element's sites, in the structure's order.", "The formation energy is relative to fcc Ca, double hcp La and fcc Ag.", "Our list of phases has no other structure of this formula, so none was compared."], "structure": {"cell": {"a": 5.264, "b": 15.706, "c": 7.392}, "sites": [["Ca", "2a", 0, 0, 0], ["Ca", "4i", 0, 0.3351, 0], ["Ca", "4j", 0, 0.3306, 0.5], ["La", "2d", 0, 0, 0.5], ["Ag", "4l", 0, 0.5, 0.2538], ["Ag", "8n", 0, 0.1665, 0.2451]], "relaxed_in": "r²SCAN", "before_relaxation": {"source": "a calculated one from the Alexandria database", "space_group": "Cmmm", "cell": {"a": 5.28, "b": 15.79, "c": 7.487}, "sites": [["Ca", "2a", 0, 0, 0], ["Ca", "4i", 0, 0.3346, 0], ["Ca", "4j", 0, 0.331, 0.5], ["La", "2d", 0, 0, 0.5], ["Ag", "4l", 0, 0.5, 0.2527], ["Ag", "8n", 0, 0.1662, 0.2467]]}}, "values": {"formation_energy_eV_per_atom": -0.28, "energy_above_hull_meV_per_atom": 25, "cohesive_energy_eV_per_atom": 2.91, "band_gap_eV": 0.0, "states_at_fermi_level_per_eV_per_atom": 0.72, "unenhanced_sommerfeld_coefficient_mJ_per_K2_per_mol_of_atoms": 1.7, "density_g_per_cm3": 5.36, "volume_Å3_per_atom": 25.47, "magnetic_order": "none", "dimensions_of_bonding": 3, "is_polar": false, "nearest_neighbours_Å": {"Ca–Ag": 3.18, "La–Ag": 3.2}, "neighbours": {"Ca1": "8 Ag (4 at 3.18 and 4 at 3.23 Å), 4 Ca at 3.69 Å and 2 La at 3.70 Å", "Ca2": "8 Ag (6 at 3.20 and 2 at 3.21 Å) and 6 Ca (2 at 3.69, 2 at 3.70 and 2 at 3.75 Å)", "Ca3": "8 Ag (2 at 3.19, 2 at 3.22 and 4 at 3.24 Å), 4 Ca (2 at 3.65 and 2 at 3.70 Å) and 2 La at 3.74 Å", "La": "8 Ag (4 at 3.20 and 4 at 3.22 Å) and 6 Ca (2 at 3.70 and 4 at 3.74 Å)", "Ag1": "6 Ca (2 at 3.20, 2 at 3.22 and 2 at 3.23 Å), 2 La at 3.20 Å and 6 Ag (1 at 3.64, 4 at 3.71 and 1 at 3.75 Å)", "Ag2": "7 Ca at 3.18 to 3.24 Å, 1 La at 3.22 Å and 6 Ag at 3.62 to 3.77 Å"}, "lowest_mixture_of_other_formulas": [{"formula": "CaAg", "space_group": "Pnma", "share_of_atoms": 0.667, "formation_energy_eV_per_atom": -0.308, "structure_is_by_analogy": true}, {"formula": "CaLaAg2", "space_group": "Fm-3m", "share_of_atoms": 0.333, "formation_energy_eV_per_atom": -0.302, "structure_is_from": "the Materials Project"}], "energy_above_that_mixture_meV_per_atom": 25}, "notes_on_the_results": {"notes": ["The CaAg in the mixture lies 2 meV per atom below a measured form, which is in space group Cmcm (COD 1509163).", "The relaxed crystal is itself among the listed phases, one from Alexandria.", "No lower state came from starting with parallel spins."]}, "run_times": {"relaxation_and_ground_state": ["The learned potential PET-MAD, first guess at the structure, which DFT may not use (12 atoms): 16 s on 4 vCPUs (AMD EPYC).", "r²SCAN single point, 4 runs (12 atoms): from 14 s (120 k-points, light settings) to 30 s (120 k-points, spin-polarised, light settings) on 4 vCPUs (AMD EPYC), summing to 84 s.", "r²SCAN single point (12 atoms, 320 k-points): 12 s on 16 vCPUs (AMD EPYC).", "r²SCAN relaxation (12 atoms, 144 k-points, 4 steps): 10 s on 16 vCPUs (AMD EPYC).", "r²SCAN single point with band energies (12 atoms, 144 k-points, bands at 134 k-points): 24 s on 16 vCPUs (AMD EPYC).", "Together these used 19 vCPU-minutes."]}}